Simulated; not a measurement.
{"formula": "C10H17ON", "space_group": "P1", "property": "orbital make-up of the electronic states", "method": {"name": "r²SCAN+rVV10, with Löwdin's projections of the states", "program": "our DFT code", "known_error": "In our tests on 61 crystals, our DFT code and VASP agreed within 0.05 eV on a centre and 1 point on a share nine times in ten, but another choice of orbitals often changes a share by 10 to 60% of itself, and typically moves a centre by 0.1 eV, or by 0.3 for an early metal's d and 0.7 for a metal's p."}, "notes": ["Our DFT code projects the states on free atoms' orbitals, made orthogonal by Löwdin's method, and our own script averages over energy, so counts and shares are approximate.", "A shell's centre is the mean energy of the middle 80% of its filled states, over all its element's atoms, and its marks are the means around their 10% and 90% points. Its count includes its share of the bonds, so a formally empty shell has one too.", "Energies are from the valence-band top, and states are counted down to −12 eV. A shell may have gaps between its marks, so its centre is a mean and needn't be a level. Weight in a distant band can pull a mark far out, and the centre too.", "The shares of the highest filled and the lowest empty state are means over any states that are degenerate with them. Those within 0.3 eV can differ, since a flatter band nearby can outweigh that state.", "The rest of the states lies in shells that aren't named, such as most elements' outer s, or in no orbital, as between the atoms.", "The remaining notes are on the crystal's structure and ground state.", "In a crystal of molecules, the gap in r²SCAN+rVV10 was typically 35 to 45% narrower than by G₀W₀ in our tests."], "caution": "Some of these results are doubtful; see the notes after them.", "structure": {"cell": {"a": 5.841, "b": 6.047, "c": 7.329, "alpha": 108.19, "beta": 103.07, "gamma": 100.42}, "sites": [["C", "1a", 0, 0, 0], ["C", "1a", 0.0133, 0.1849, 0.7528], ["C", "1a", 0.4208, 0.564, 0.3239], ["C", "1a", 0.4975, 0.6795, 0.766], ["C", "1a", 0.5485, 0.8184, 0.4796], ["C", "1a", 0.6763, 0.8051, 0.6831], ["C", "1a", 0.7004, 0.2214, 0.9449], ["C", "1a", 0.734, 0.9487, 0.404], ["C", "1a", 0.8425, 0.0551, 0.8438], ["C", "1a", 0.8728, 0.2, 0.5572], ["H", "1a", 0.1132, 0.3651, 0.8646], ["H", "1a", 0.1472, 0.0849, 0.7215], ["H", "1a", 0.2876, 0.9509, 0.379], ["H", "1a", 0.2669, 0.4779, 0.3614], ["H", "1a", 0.3512, 0.5749, 0.1764], ["H", "1a", 0.3452, 0.7602, 0.7712], ["H", "1a", 0.423, 0.488, 0.6719], ["H", "1a", 0.5453, 0.449, 0.3122], ["H", "1a", 0.5871, 0.6913, 0.9181], ["H", "1a", 0.5805, 0.2631, 0.8313], ["H", "1a", 0.5881, 0.1354, 1.0173], ["H", "1a", 0.6353, 0.9576, 0.2616], ["H", "1a", 0.7439, 0.3079, 0.5838], ["H", "1a", 0.8027, 0.6953, 0.6492], ["H", "1a", 0.8275, 0.3892, 0.0585], ["H", "1a", 0.8621, 0.8411, 0.3711], ["H", "1a", 1.0011, 0.2915, 0.4985], ["O", "1a", 0.3706, 0.9497, 0.5098], ["N", "1a", 0.1263, 0.9543, 0.1206]], "relaxed_in": "r²SCAN+rVV10", "starting_structure": "a measured one from the Crystallography Open Database"}, "values": {"filled_shells": {"C 2p": {"electrons_per_atom": 3.0, "centre_eV": -3.97, "lower_mark_eV": -8.1, "upper_mark_eV": -1.5}, "H 1s": {"electrons_per_atom": 0.7, "centre_eV": -4.47, "lower_mark_eV": -10.1, "upper_mark_eV": -1.7}, "O 2p": {"electrons_per_atom": 4.8, "centre_eV": -2.8, "lower_mark_eV": -7.6, "upper_mark_eV": -0.1}, "N 2p": {"electrons_per_atom": 3.6, "centre_eV": -2.9, "lower_mark_eV": -4.6, "upper_mark_eV": -1.7}}, "shares_within_0.3_eV_of_the_valence_band_top_percent": {"O 2p": 65, "C 2p": 28, "H 1s": 4, "the rest": 3}, "shares_within_0.3_eV_of_the_conduction_band_bottom_percent": {"C 2p": 46, "N 2p": 31, "H 1s": 8, "the rest": 15}, "shares_of_the_highest_filled_state_percent": {"O 2p": 65, "C 2p": 27, "H 1s": 4, "N 2p": 1, "the rest": 3}, "shares_of_the_lowest_empty_state_percent": {"C 2p": 31, "H 1s": 24, "N 2p": 18, "the rest": 27}}, "ground_state": {"method": "r²SCAN+rVV10", "program": "our DFT code", "energy_above_hull_meV_per_atom": 109, "magnetic_order": "none"}, "notes_on_the_results": {"notes": ["What a shell has below the lowest energy that is counted, as in the 2s bands of N, O and F, is left out, so its count can be short. That limit may run through a band here, so the marks and centres of H 1s may depend on it.", "The remaining notes are on the crystal's structure and ground state.", "Its volume ends 9% smaller than in the measured structure from which it began. The calculation leaves out thermal and zero-point expansion."]}, "run_times": {"this_property": ["Our DFT code, r²SCAN+rVV10 single point with density of states (29 atoms, 100 k-points, 900-point k-mesh for the density of states): 95 s on 16 vCPUs (Intel Xeon)."]}}